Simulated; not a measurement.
{"formula": "IrSb3S6", "space_group": "P2_1/m", "property": "band gap under pressure", "method": {"name": "r²SCAN+rVV10, from cells of slightly less and more volume with the shape and atoms relaxed, at 0 K", "program": "dft", "known_error": "In our tests of r²SCAN on nine mostly stiff crystals without moments, the gap's dE/d ln V was on average 1.0 eV from the measured one and its dE/dP 7 meV per GPa, though a soft crystal's error per GPa can be many times that."}, "notes": ["Its molecules, chains or layers are only weakly bound to one another, so the modulus, and any slope per GPa, is rough.", "The slopes leave out spin–orbit coupling, which can change them.", "The remaining notes are on the crystal's structure and ground state.", "Without spin–orbit coupling, a narrow gap in r²SCAN+rVV10 of a compound of Sb, Te, Hg or Tl can be too wide as well as too narrow."], "caution": "Some of these results are doubtful; see the notes after them.", "values": {"gap_slope_with_pressure_meV_per_GPa": -77.1, "gap_slope_with_log_volume_eV": 2.54, "least_direct_gap_slope_with_log_volume_eV": -0.01, "hydrostatic_bulk_modulus_GPa": 32.9}, "structure": {"cell": {"a": 8.81, "b": 3.704, "c": 13.868, "beta": 92.99}, "sites": [["Ir", "2e", 0.1659, 0.25, 0.0427], ["Sb", "2e", 0.3196, 0.25, 0.5308], ["Sb", "2e", 0.4943, 0.25, 0.8523], ["Sb", "2e", 0.9654, 0.25, 0.2831], ["S", "2e", 0.3201, 0.25, 0.1878], ["S", "2e", 0.5873, 0.25, 0.5921], ["S", "2e", 0.6763, 0.25, 0.0049], ["S", "2e", 0.692, 0.25, 0.3196], ["S", "2e", 0.9578, 0.25, 0.6038], ["S", "2e", 0.9874, 0.25, 0.9098]], "relaxed_in": "r²SCAN+rVV10", "starting_structure": "a calculated one from the Alexandria database"}, "ground_state": {"method": "r²SCAN+rVV10", "program": "dft", "energy_above_hull_meV_per_atom": 60, "band_gap_eV": 0.74, "band_gap_with_spin_orbit_eV": 0.74, "magnetic_order": "none"}, "notes_on_the_results": {"notes": ["With 2% less and more volume (steps of 0.02 in ln V), and the shape and atoms relaxed, the pressure changes by +0.71 and −0.60 GPa, which is a bulk modulus of 32.9 GPa. Each 1% of volume changes a by 0.26%, b by 0.06% and c by 0.70%, and the angles too.", "The r²SCAN+rVV10 gap changes by −52 meV when squeezed and by +49 meV when stretched, so dE/d ln V is 2.54 eV and dE/dP is −77.1 meV per GPa.", "The least direct gap changes by −2 meV when squeezed and by −2 meV when stretched, so its dE/d ln V is −0.01 eV and its dE/dP is 0.2 meV per GPa. The two sides differ, so that slope is rough.", "A slope of under 1 eV in the volume is within the method's error, so even its sign is unsure."]}, "run_times": {"this_property": ["r²SCAN+rVV10 relaxation in a fixed cell, 9 runs (20 atoms, 84 k-points): from 15 s (3 steps) to 35 s (8 steps) on 16 vCPUs, summing to 3.8 min.", "r²SCAN+rVV10 single point with band energies, 3 runs (20 atoms, 56 k-points): from 11 s to 22 s (both of those: bands at 35 k-points) on 16 vCPUs, summing to 53 s.", "Together these used 75 vCPU-minutes."]}}